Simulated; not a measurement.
{"formula": "Cs2Mn(AsO4)(CO3)", "space_group": "P2_1/m", "property": "relaxed structure and formation energy", "method": {"name": "r²SCAN+U (U = 1.7 eV on Mn)", "program": "dft", "known_error": "On oxides and halides with a U in our tests, it missed measured formation enthalpies by 0.03 eV per atom and volumes by 1% on average. Its competing phases and elements may have used any of our builds. Put on one zero, their energies agreed within 0.13 meV per atom in nine of ten, but about one magnetic run in fifty ended in another state."}, "notes": ["The hull is built from a list of measured and predicted phases of these elements, in the same method. Most of those were relaxed by a learned potential and then loosely by DFT, which in a few left the potential's cell as it was.", "The energies of the metals with a U, and of O₂, F₂ and Cl₂, each have a shift that is fitted to measured formation enthalpies.", "A label such as O1 counts that element's sites, in the structure's order.", "Our list of phases has no other structure of this formula, so none was compared.", "Its gap is called direct or indirect in the zone of the magnetic cell, which is twice as large as the crystal's primitive cell and folds its bands.", "In our tests on oxides, the gap in r²SCAN with a U missed measured ones by 0.5 eV on average, and was about as often too wide as too narrow.", "r²SCAN+U can choose the wrong magnetic order, or give one to a crystal that really has none."], "caution": "Some of these results are doubtful; see the notes after them.", "structure": {"cell": {"a": 5.572, "b": 8.098, "c": 10.15, "beta": 93.2}, "sites": [["Cs", "4f", 0.2642, 0.0307, 0.2851], ["Mn", "2e", 0.2031, 0.25, 0.881], ["C", "2e", 0.2821, 0.25, 0.6521], ["As", "2e", 0.7203, 0.25, 0.0767], ["O", "2e", 0.0657, 0.25, 0.6954], ["O", "2e", 0.3336, 0.25, 0.5358], ["O", "2e", 0.4129, 0.25, 0.0323], ["O", "2e", 0.4437, 0.25, 0.7521], ["O", "2e", 0.884, 0.25, 0.9379], ["O", "4f", 0.228, 0.5746, 0.8392]], "relaxed_in": "r²SCAN+U (U = 1.7 eV on Mn)", "before_relaxation": {"source": "a calculated one from the Open Quantum Materials Database", "space_group": "P2_1/m", "cell": {"a": 5.658, "b": 7.782, "c": 9.865, "beta": 90.7}, "sites": [["Cs", "4f", 0.2403, 0.0293, 0.2817], ["Mn", "2e", 0.2152, 0.25, 0.8721], ["C", "2e", 0.3035, 0.25, 0.6325], ["As", "2e", 0.716, 0.25, 0.0767], ["O", "2e", 0.0863, 0.25, 0.6774], ["O", "2e", 0.3633, 0.25, 0.5117], ["O", "2e", 0.414, 0.25, 0.0296], ["O", "2e", 0.4581, 0.25, 0.7343], ["O", "2e", 0.8919, 0.25, 0.9328], ["O", "4f", 0.2392, 0.5651, 0.8342]]}}, "values": {"formation_energy_eV_per_atom": -1.814, "energy_above_hull_meV_per_atom": 34, "band_gap_eV": 2.13, "gap_is_direct": false, "least_direct_gap_eV": 2.14, "density_g_per_cm3": 3.77, "volume_Å3_per_atom": 19.05, "magnetic_order": "antiferromagnetic", "kind_of_order_is_decided_in_this_method": true, "net_moment_μB_per_formula_unit": 0.0, "dimensions_of_bonding": 3, "is_polar": false, "nearest_neighbours_Å": {"C–O": 1.23, "As–O": 1.67, "Mn–O": 1.88, "Cs–O": 2.83}, "neighbours": {"Cs": "8 O at 2.83 to 3.61 Å and 1 Cs at 3.55 Å", "Mn": "6 O (4 at 1.88 to 1.99 and 2 at 2.67 Å) [MnO₄ square, angles 67 to 108°]", "C": "3 O (1 at 1.23, 1 at 1.31 and 1 at 1.32 Å)", "As": "4 O (2 at 1.67, 1 at 1.72 and 1 at 1.75 Å) [AsO₄ tetrahedron, angles 106 to 116°]", "O1 and O4": "1 C at 1.31 to 1.32 Å, 1 Mn at 1.92 to 1.99 Å (C–O–Mn 90 to 93°) and 2 Cs at 2.83 to 2.94 Å", "O2": "1 C at 1.23 Å and 4 Cs (2 at 3.11 and 2 at 3.61 Å)", "O3 and O5": "1 As at 1.72 to 1.75 Å, 1 Mn at 1.88 to 1.90 Å (As–O–Mn 140 to 143°) and 2 Cs at 3.27 to 3.28 Å", "O6": "1 As at 1.67 Å, 1 Mn at 2.67 Å and 2 Cs at 2.98 and 3.18 Å"}, "shortest_distances_of_other_pairs_Å": {"Mn–C": 2.39, "Cs–C": 3.43, "Cs–Mn": 3.78, "Cs–As": 3.83}, "lowest_mixture_of_other_formulas": [{"formula": "Cs5As3O10", "space_group": "P2_12_12_1", "share_of_atoms": 0.441, "formation_energy_eV_per_atom": -1.867, "structure_is_by_analogy": true}, {"formula": "CsMn(CO3)2", "space_group": "P-1", "share_of_atoms": 0.294, "formation_energy_eV_per_atom": -1.805, "structure_is_by_analogy": true}, {"formula": "MnCO3", "space_group": "R-3c", "share_of_atoms": 0.122, "formation_energy_eV_per_atom": -1.855, "structure_is_from": "the Materials Project"}, {"formula": "CsMn6O12", "space_group": "C2/m", "share_of_atoms": 0.093, "formation_energy_eV_per_atom": -1.931, "structure_is_by_analogy": true}, {"formula": "CsAsO3", "space_group": "P2_1/c", "share_of_atoms": 0.049, "formation_energy_eV_per_atom": -1.762, "structure_is_by_analogy": true}], "energy_above_that_mixture_meV_per_atom": 34}, "notes_on_the_results": {"notes": ["DFT reaches this structure both by itself and after a learned potential has taken the relaxation's first steps. No distortion of lower symmetry was looked for, except any that an order of spins or orbitals brings, so the crystal may be unstable against one.", "Through its 6 O, Mn shares an edge with 1 C, and corners with 4 As. Through its 3 O, C shares an edge with 1 Mn. Through its 4 O, As shares corners with 4 Mn. That count leaves out Cs.", "The formation energy is relative to bcc Cs, Mn's fitted energy, graphite, black As (not its usual form) and O₂'s fitted energy.", "Occupations of the d shells' natural orbitals, out of 1 for each spin, with U = 1.7 eV on Mn: Mn, majority 1.00 × 2, 0.99, 0.98, 0.49 and minority 0.24, 0.09, 0.08 × 2, 0.06.", "The electrons with a U may settle in several states, and this is the lowest that a search found in this cell."]}, "run_times": {"relaxation_and_ground_state": ["The learned potential PET-OMat, first guess at the structure, which DFT may not use (24 atoms): 14 s on 4 vCPUs (AMD EPYC).", "r²SCAN+U single point, 17 runs (spin-polarised): from 11 s (24 atoms, 24 k-points) to 71 s (48 atoms, 48 k-points) on 16 vCPUs (Intel Xeon), summing to 6.0 min.", "r²SCAN+U single point, 5 runs (24 atoms, spin-polarised, light settings): from 42 s (12 k-points) to 51 s (16 k-points) on 4 vCPUs (Intel Xeon), summing to 3.9 min.", "r²SCAN+U search for the lowest filling of the orbitals, 2 runs (24 atoms, spin-polarised, light settings): 88 s (6 k-points) and 89 s (8 k-points) on 4 vCPUs (Intel Xeon).", "r²SCAN+U search for the lowest filling of the orbitals (48 atoms, 3 k-points, spin-polarised, light settings): 13 s on 16 vCPUs (Intel Xeon).", "r²SCAN+U relaxation, 2 runs (24 atoms, spin-polarised): 13 s (18 k-points, 6 steps) and 31 s (24 k-points, 7 steps) on 16 vCPUs (Intel Xeon).", "r²SCAN+U single point with band energies, 2 runs (48 atoms, 48 k-points, spin-polarised): 2.2 min (bands at 57 k-points) and 3.2 min (bands at 67 k-points) on 16 vCPUs (Intel Xeon).", "Together these used 3.8 vCPU-hours."]}}